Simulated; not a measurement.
{"series": "A metal's adatom takes a ligand from the terrace and desorbs (the metal and its face: W on W(110); the element that it takes: O; its other ligands, which are O atoms: 0; the atoms of that element on the cell's terrace: 9)", "what_changes": "the atoms of that element that it already has", "about": "These values are gathered from the members' own records, and the series may have further members that aren't given here. A pair of members is compared in the methods that have both. The methods disagree on it if two put it in opposite orders, each by more than any stated margin, and it's otherwise too close to tell if one is within that margin. Signs are counted likewise. A percentage is null where the mean size is within the margin. Agreement between methods doesn't show that they're right.", "quantities": [{"quantity": "the barrier to the ligand's uptake, from the lowest earlier minimum, in eV", "methods_and_checks": ["Plane-wave PAW DFT on slabs in the DFT code, with no zero-point terms. A learned potential proposed the structures, r²SCAN+rVV10 converged them, and any other method is a single point on those. This sort of step hasn't been checked against measurements. In a related check of 14 measured bonds of H, O, Cl and I atoms to metals, r²SCAN+rVV10 overbound by a mean 12% (28% in the four with a halogen), where RPBE erred by 5%. RPBE has no dispersion term, so can put a state that dispersion binds, as it does a large adsorbed molecule, far too high. The methods' agreement is therefore also counted without it. Each member's path starts from just one arrangement. So a difference of several tenths of an eV, or as much as a barrier itself, may only reflect the side from which the ligand comes, or a missed path."], "members": [{"member": "1", "note": "Its own record lists a doubt. It counts from a form of the surface 0.22 eV below the prepared one. Its path ends 0.53 eV above the lowest adsorbed product found.", "r²SCAN+rVV10": 0.67, "rev-vdW-DF2": 0.65, "RPBE": 0.79}, {"member": "2", "note": "Its own record lists a doubt. It counts from a form of the surface 0.64 eV below the prepared one. The barrier's saddle is that of the approach across the terrace, with the new bond's atoms still 3.2 Å apart. Its path ends 0.17 eV above the lowest adsorbed product found.", "r²SCAN+rVV10": 1.3, "rev-vdW-DF2": 1.17, "RPBE": 1.13}], "agreement": {"margin": 0.03, "all methods but RPBE": {"on_each_member's_sign": {"agree": 2, "disagree": 0}, "on_each_pair's_order": {"agree": 1, "disagree": 0}}, "all methods": {"on_each_member's_sign": {"agree": 2, "disagree": 0}, "on_each_pair's_order": {"agree": 1, "disagree": 0}}, "rev-vdW-DF2 against r²SCAN+rVV10": {"on_each_member's_sign": {"agree": 2, "disagree": 0}, "on_each_pair's_order": {"agree": 1, "disagree": 0}, "mean_difference": -0.075, "mean_absolute_difference_as_percent_of_the_mean_size": 7.6, "mean_absolute_difference_in_changes_between_members_as_percent_of_their_mean_size": 17.5}, "RPBE against r²SCAN+rVV10": {"on_each_member's_sign": {"agree": 2, "disagree": 0}, "on_each_pair's_order": {"agree": 1, "disagree": 0}, "mean_difference": -0.025, "mean_absolute_difference_as_percent_of_the_mean_size": 14.7, "mean_absolute_difference_in_changes_between_members_as_percent_of_their_mean_size": 46.0}}}, {"quantity": "the reaction energy of the ligand's uptake, to the lowest adsorbed product found, in eV", "methods_and_checks": ["Plane-wave PAW DFT on slabs in the DFT code, with no zero-point terms. A learned potential proposed the structures, r²SCAN+rVV10 converged them, and any other method is a single point on those. This sort of step hasn't been checked against measurements. In a related check of 14 measured bonds of H, O, Cl and I atoms to metals, r²SCAN+rVV10 overbound by a mean 12% (28% in the four with a halogen), where RPBE erred by 5%. RPBE has no dispersion term, so can put a state that dispersion binds, as it does a large adsorbed molecule, far too high. The methods' agreement is therefore also counted without it."], "members": [{"member": "1", "note": "Its own record lists a doubt. It counts from a form of the surface 0.22 eV below the prepared one.", "r²SCAN+rVV10": -0.2, "rev-vdW-DF2": -0.17, "RPBE": -0.28}, {"member": "2", "note": "Its own record lists a doubt. It counts from a form of the surface 0.64 eV below the prepared one.", "r²SCAN+rVV10": 0.44, "rev-vdW-DF2": 0.29, "RPBE": -0.01}], "agreement": {"margin": 0.03, "all methods but RPBE": {"on_each_member's_sign": {"agree": 2, "disagree": 0}, "on_each_pair's_order": {"agree": 1, "disagree": 0}}, "all methods": {"on_each_member's_sign": {"agree": 1, "disagree": 0, "too_close_to_tell": 1}, "on_each_pair's_order": {"agree": 1, "disagree": 0}}, "rev-vdW-DF2 against r²SCAN+rVV10": {"on_each_member's_sign": {"agree": 2, "disagree": 0}, "on_each_pair's_order": {"agree": 1, "disagree": 0}, "mean_difference": -0.06, "mean_absolute_difference_as_percent_of_the_mean_size": 28.1, "mean_absolute_difference_in_changes_between_members_as_percent_of_their_mean_size": 28.1}, "RPBE against r²SCAN+rVV10": {"on_each_member's_sign": {"agree": 1, "disagree": 0, "too_close_to_tell": 1}, "on_each_pair's_order": {"agree": 1, "disagree": 0}, "mean_difference": -0.265, "mean_absolute_difference_as_percent_of_the_mean_size": 82.8, "mean_absolute_difference_in_changes_between_members_as_percent_of_their_mean_size": 57.8}}}, {"quantity": "the desorption energy of the lowest adsorbed product found, in eV", "methods_and_checks": ["Plane-wave PAW DFT on slabs in the DFT code, with no zero-point terms. A learned potential proposed the structures, r²SCAN+rVV10 converged them, and any other method is a single point on those. This sort of step hasn't been checked against measurements. In a related check of 14 measured bonds of H, O, Cl and I atoms to metals, r²SCAN+rVV10 overbound by a mean 12% (28% in the four with a halogen), where RPBE erred by 5%. RPBE has no dispersion term, so can put a state that dispersion binds, as it does a large adsorbed molecule, far too high. The methods' agreement is therefore also counted without it."], "members": [{"member": "1", "note": "Its own record lists a doubt.", "r²SCAN+rVV10": 5.7, "rev-vdW-DF2": 5.19, "RPBE": 4.03}, {"member": "2", "note": "Its own record lists a doubt.", "r²SCAN+rVV10": 5.75, "rev-vdW-DF2": 5.14, "RPBE": 3.89}], "agreement": {"margin": 0.03, "all methods but RPBE": {"on_each_member's_sign": {"agree": 2, "disagree": 0}, "on_each_pair's_order": {"agree": 0, "disagree": 1}}, "all methods": {"on_each_member's_sign": {"agree": 2, "disagree": 0}, "on_each_pair's_order": {"agree": 0, "disagree": 1}}, "rev-vdW-DF2 against r²SCAN+rVV10": {"on_each_member's_sign": {"agree": 2, "disagree": 0}, "on_each_pair's_order": {"agree": 0, "disagree": 1}, "mean_difference": -0.56, "mean_absolute_difference_as_percent_of_the_mean_size": 9.8, "mean_absolute_difference_in_changes_between_members_as_percent_of_their_mean_size": 200.0}, "RPBE against r²SCAN+rVV10": {"on_each_member's_sign": {"agree": 2, "disagree": 0}, "on_each_pair's_order": {"agree": 0, "disagree": 1}, "mean_difference": -1.76, "mean_absolute_difference_as_percent_of_the_mean_size": 30.8, "mean_absolute_difference_in_changes_between_members_as_percent_of_their_mean_size": 380.0}}}, {"quantity": "the reaction energy, to the product in the gas, in eV", "methods_and_checks": ["Plane-wave PAW DFT on slabs in the DFT code, with no zero-point terms. A learned potential proposed the structures, r²SCAN+rVV10 converged them, and any other method is a single point on those. This sort of step hasn't been checked against measurements. In a related check of 14 measured bonds of H, O, Cl and I atoms to metals, r²SCAN+rVV10 overbound by a mean 12% (28% in the four with a halogen), where RPBE erred by 5%. RPBE has no dispersion term, so can put a state that dispersion binds, as it does a large adsorbed molecule, far too high. The methods' agreement is therefore also counted without it."], "members": [{"member": "1", "note": "Its own record lists a doubt. It counts from a form of the surface 0.22 eV below the prepared one.", "r²SCAN+rVV10": 5.51, "rev-vdW-DF2": 5.02, "RPBE": 3.75}, {"member": "2", "note": "Its own record lists a doubt. It counts from a form of the surface 0.64 eV below the prepared one.", "r²SCAN+rVV10": 6.19, "rev-vdW-DF2": 5.43, "RPBE": 3.88}], "agreement": {"margin": 0.03, "all methods but RPBE": {"on_each_member's_sign": {"agree": 2, "disagree": 0}, "on_each_pair's_order": {"agree": 1, "disagree": 0}}, "all methods": {"on_each_member's_sign": {"agree": 2, "disagree": 0}, "on_each_pair's_order": {"agree": 1, "disagree": 0}}, "rev-vdW-DF2 against r²SCAN+rVV10": {"on_each_member's_sign": {"agree": 2, "disagree": 0}, "on_each_pair's_order": {"agree": 1, "disagree": 0}, "mean_difference": -0.625, "mean_absolute_difference_as_percent_of_the_mean_size": 10.7, "mean_absolute_difference_in_changes_between_members_as_percent_of_their_mean_size": 39.7}, "RPBE against r²SCAN+rVV10": {"on_each_member's_sign": {"agree": 2, "disagree": 0}, "on_each_pair's_order": {"agree": 1, "disagree": 0}, "mean_difference": -2.04, "mean_absolute_difference_as_percent_of_the_mean_size": 34.8, "mean_absolute_difference_in_changes_between_members_as_percent_of_their_mean_size": 80.9}}}]}